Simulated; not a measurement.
{"formula": "Cs2AgF4", "space_group": "Cmce", "property": "the gap and the moments in a hybrid functional", "method": {"name": "a hybrid functional, starting from the crystal as relaxed in r²SCAN", "program": "dft", "settings": {"hybrid": "r2SCAN0"}, "run_in": "r²SCAN0", "as_run": ["The DFT code calculated the crystal as relaxed in r²SCAN, with no atom moved and in its magnetic order, in r²SCAN0, which has 25% exact exchange at every range, with the rest of exchange and correlation from r²SCAN."], "in_general": "Bands and any moments are made self-consistent in the hybrid from the ground state's magnetic order, with atoms held and without spin–orbit coupling. The less a crystal screens, the more exact exchange it needs. In our tests against 125 nonmagnetic solids' measured gaps, HSE06 was mostly nearer where PBE0 gave under 5 eV, which averaged 0.5 too wide. PBE0 was nearer above. Beyond 6.5 eV both fell short. The DFT code gives the levels and the moments, and our own scripts find the band edges among them.", "caveats": ["An early structure has it in I4/mmm. This is the accepted orthorhombic one, with long and short Ag–F bonds in each layer."]}, "notes": ["The DFT code calculated the crystal as relaxed in r²SCAN, with no atom moved and in its magnetic order, in r²SCAN0, which has 25% exact exchange at every range, with the rest of exchange and correlation from r²SCAN."], "structure": {"cell": {"a": 14.309, "b": 6.45, "c": 6.45}, "sites": [["Cs", "8d", 0.3571, 0, 0], ["Ag", "4a", 0, 0, 0], ["F", "8d", 0.1491, 0, 0], ["F", "8f", 0, 0.2307, 0.2307]], "relaxed_in": "r²SCAN", "starting_structure": "a calculated one from the Materials Project"}, "values": {"band_gap_by_r²SCAN0_in_eV": 3.73}, "notes_on_the_results": {"notes": ["Band gap (r²SCAN0): 3.73 eV, from the top of the valence bands at Γ in the majority spin to the bottom of the conduction bands at the zone-boundary point k = (1, 0, 0.5) in the other. The least direct gap within one spin is 4.04 eV, at a point near k = (0.5, 0.17, 0.17). r²SCAN's own gap is 0.76 eV, and its least direct gap within one spin is 1.31 eV. Here k is in the reciprocal axes of the conventional cell.", "Moments in r²SCAN0: Ag 0.64 (0.56 before) μB, with a net moment of 1.00 μB per formula unit."]}, "run_times": {"this_calculation": ["r²SCAN0 single point (14 atoms, 36 k-points, spin-polarised): 41 s on 16 vCPUs (Intel Xeon).", "r²SCAN0 single point with band energies (14 atoms, 36 k-points, bands at 6 k-points, spin-polarised): 77 s on 16 vCPUs (Intel Xeon).", "Together these used 31 vCPU-minutes."]}}